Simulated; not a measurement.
{"formula": "CaCoF5", "space_group": "Cm", "property": "effective masses", "method": {"name": "r²SCAN+U without spin–orbit coupling or phonons, as the bare bands' conductivity masses, averaged over each edge's carriers at 300 K", "program": "The DFT code and BoltzTraP2 26.3.1"}, "notes": ["A carrier's mass is the harmonic mean over directions.", "The distance to the next band is the least at one k-point, among the states within 0.1 eV of the edge.", "The masses are averaged over magnetic domains.", "The moments are held in their order, which a real crystal may have lost at 300 K. Another order, even of nearly the same energy, can halve or double a heavy mass.", "Values are capped at 50 mₑ. A heavier mass is only rough, and the interpolation's noise can make it far too light.", "These masses can depend strongly on the U, and with the same U two codes differed by a quarter in one of our tests. Real carriers in such a crystal may hop as small polarons, which are left out.", "The remaining notes are on the crystal's structure and ground state.", "In our tests on five chlorides and bromides, the gap in r²SCAN with a U was up to 1.5 eV too narrow. We have tested no fluoride, whose gap may be several eV too narrow.", "r²SCAN+U can choose the wrong magnetic order, or give one to a crystal that really has none."], "caution": "Some of these results are doubtful; see the notes after them.", "values": {"electron_mass_mₑ": "over 50", "electron_masses_by_direction_mₑ": {"along b": "over 50", "at 4° from [101]": "over 50", "at 25° from c": "over 50"}, "electron_density_of_states_mass_mₑ": 43, "effective_density_of_conduction_states_at_300_K_per_cm3": 7e+21, "distance_to_the_next_conduction_band_of_its_spin_eV": 0.08, "hole_mass_mₑ": 31, "hole_masses_by_direction_mₑ": {"at 5° from a": 22, "at 5° from the normal to the ab plane": 29, "along b": "over 50"}, "hole_density_of_states_mass_mₑ": 23, "effective_density_of_valence_states_at_300_K_per_cm3": 2.8e+21, "distance_to_the_next_valence_band_of_its_spin_eV": 0.06}, "structure": {"cell": {"a": 9.187, "b": 3.872, "c": 5.241, "beta": 91.37}, "sites": [["Ca", "2a", 0, 0, 0], ["Co", "2a", 0.3228, 0, 0.5355], ["F", "2a", 0.1539, 0, 0.353], ["F", "2a", 0.2233, 0, 0.8527], ["F", "2a", 0.4374, 0, 0.2284], ["F", "2a", 0.4961, 0, 0.7427], ["F", "2a", 0.8455, 0, 0.5594]], "relaxed_in": "r²SCAN+U (U = 2.3 eV on Co)", "starting_structure": "a calculated one from the Open Quantum Materials Database"}, "ground_state": {"method": "r²SCAN+U", "program": "dft", "energy_above_hull_meV_per_atom": 55, "magnetic_order": "antiferromagnetic"}, "notes_on_the_results": {"notes": ["Electrons: 200 mₑ along b, 640 at 4° from [101] and 2600 at 25° from c, with a harmonic mean of 430. Their density-of-states mass, with all bands and valleys, is 42.8 mₑ. At the edge's own wavevector, the next band of its spin lies 0.11 eV higher. Among the states within 0.1 eV of the edge, that vertical distance falls to about 0.08 eV.", "Holes: 21.6 mₑ at 5° from a, 29.0 at 5° from the normal to the ab plane and 63 along b, with a harmonic mean of 31.0. Their density-of-states mass, with all bands and valleys, is 23.5 mₑ. At the edge's own wavevector, the next band of its spin lies 0.15 eV lower. Among the states within 0.1 eV of the edge, that vertical distance falls to about 0.06 eV.", "The magnetic cell is twice as large as the crystal's primitive cell. That folds the bands, so the next band can be the same one, brought from another wavevector.", "The remaining notes are on the crystal's structure and ground state.", "The crystal lies 55 meV per atom above another structure of this formula, one from OQMD in space group C2/c."], "on_the_method": {"known_error": "We have no test on magnets or on bands as narrow as its electrons' and holes', whose masses depend strongly on the functional and the U, and whose real carriers often hop as small polarons."}}, "run_times": {"this_property": ["r²SCAN+U single point with band energies, 4 runs (14 atoms, 210 k-points, spin-polarised): from 59 s (bands at 164 k-points) to 1.8 min (bands at 320 k-points) on 16 vCPUs (Intel Xeon), summing to 5.2 min.", "BoltzTraP2, band interpolation and Boltzmann transport (14 atoms, 10 bands, 224 irreducible k-points): 8 s on 4 vCPUs (AMD EPYC).", "Together these used 84 vCPU-minutes."]}}